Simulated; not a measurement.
{"title": "Mg (adatom) + Al (top layer) → Mg (top layer) + Al (adatom), on AlN(11-20), with its path", "sort": "an adatom's exchange into the top layer", "process": "epitaxy on AlN from the vapour, or its doping, pretreatment or contamination", "equation": "Mg (adatom) + Al (top layer) → Mg (top layer) + Al (adatom)", "surface": "AlN(11-20): the unreconstructed a-plane. It is clean. Before the step it holds one adatom, in the lowest place that was found outside the top layer. The displaced atom ends wherever the lowest path that was found leaves it, which needn't be its own lowest place.", "series": [{"series": "an adatom's exchange into the top layer, as the crystal changes (dopant: Mg; its sublattice: cation sites; face: (11-20); cover: none)", "what_changes": "the crystal", "here": "AlN"}, {"series": "an adatom's exchange into the top layer, as the face changes (dopant: Mg; its sublattice: cation sites; crystal: AlN; cover: none)", "what_changes": "the face", "here": "(11-20)"}, {"series": "an adatom's exchange into the top layer, as the dopant changes (its sublattice: cation sites; crystal: AlN; face: (11-20); cover: none)", "what_changes": "the dopant", "here": "Mg"}], "method": {"slab": "The slab has 5 atomic layers, and was built at the bulk's r²SCAN+rVV10 lattice constants. Its lowest layer is held, as is the underside's ending of H. The top's reconstruction and cover were chosen, and weren't tested against others. For this record DFT relaxed all but the 32 held atoms of the slab's 97 (Al₄₀MgN₄₀H₁₆), in a periodic cell of 10.75 by 9.95 Å at 90° (1.07 nm²) that is 22.5 Å high.", "dft": "Plane-wave PAW DFT in our DFT code, with a cutoff of 510 eV (around which the plane waves fade out), a 2×2 mesh of k-points shifted from Γ by 0.5 and 0.5 of a step, Gaussian smearing of 0.02 eV and a dipole correction. Structures were converged on r²SCAN+rVV10's own forces, to 0.03 eV/Å unless a doubt says otherwise, by our optimiser, in which a learned potential only chooses the next point. Each energy is then a single point with a search for lower electronic states, magnetic ones included. The values in HSE06-D3(BJ), rev-vdW-DF2, RPBE and ωB97M-V are such single points on r²SCAN+rVV10's structures, and not those methods' own minima or saddles. RPBE has no dispersion term, so can put a state that dispersion binds, as it does a large adsorbed molecule, far too high.", "search": "Paths were searched with the potential PET-MAD (PET-MAD-S 1.6, learned from r²SCAN without spin), with D3(BJ) added. It relaxed 32 chains of images to 8 given ends, and found 30 paths, repeats included. 5 of the lowest paths were then tried in DFT. The record gives one that runs downhill from the gas if there is one, and otherwise the lowest, preferring those without side reactions. Each saddle has a negative curvature in DFT, and was followed down on both sides. A lower path, or another reaction altogether, may exist.", "zero_point_terms": "They are harmonic, from the vibrations of 6 atoms at and around the reacting bonds, with all the others held. Each is for r²SCAN+rVV10's own states, and needn't suit a method whose value is between others.", "warnings": "The optimiser's points go through the program's interface for dynamics, which can warn of a trajectory's energy whenever the search jumps to an unrelated structure. A real change of electronic state at a given structure shows against its single point, and is then listed as a doubt."}, "known_errors": ["This sort of step hasn't been checked against measurements. Where 17 of our saddles' energies from the gas were set against experiments, mostly for small molecules on silicon and metals, r²SCAN+rVV10 was off by 0.38 eV on average (70% of their mean size), and too low in 16. On the same structures the error was 0.30 eV (55%) in rev-vdW-DF2, 0.28 eV (51%) in RPBE.", "In 94 random steps of this kind, a second search with two to four times the tries found a path more than 0.1 eV lower, or one with no barrier, in 6, where barriers averaged 1.0 eV. Six slower ones hadn't ended, and neither search can find a mechanism that wasn't among its routes.", "On our structures, mostly of non-metals, VASP's single points repeated 133 of r²SCAN+rVV10's barriers to 0.008 eV on average (1% of their mean size), and 159 reaction energies to 0.012 eV (1%). A finer k-mesh moved such values by under 0.01 eV on average (under 1%), and by 0.17 eV at most.", "Energies are electronic ones, extrapolated to no smearing, with no zero-point, thermal or entropy terms and no spin–orbit coupling. They hold for this slab and coverage, and the slab's size wasn't varied for this case."], "reacting_bonds": {"site_and_mechanism": "the Mg adatom takes a top Al atom's place, and pushes it out onto the surface"}, "outcome": "Two saddles were found on the path.", "values": [{"quantity": "barrier", "definition": "The energy of saddle 2 less that of the surface before the step. It's the path's largest rise from a minimum to a later saddle.", "eV": {"r²SCAN+rVV10": 1.54, "HSE06-D3(BJ)": 1.69, "rev-vdW-DF2": 1.58, "RPBE": 1.46, "ωB97M-V": 1.74}, "agreement": "The slab's 4 methods with dispersion span 0.20 eV, or 13% of r²SCAN+rVV10's value.", "zero_point_term_to_add_eV": {"r²SCAN+rVV10": -0.04}}, {"quantity": "reverse barrier", "definition": "The energy of saddle 2 less that of the path's end. It's the largest such rise on the way back from the path's end.", "eV": {"r²SCAN+rVV10": 0.94, "HSE06-D3(BJ)": 1.04, "rev-vdW-DF2": 1.01, "RPBE": 0.94, "ωB97M-V": 1.2}, "agreement": "The slab's 4 methods with dispersion span 0.26 eV, or 28% of r²SCAN+rVV10's value.", "zero_point_term_to_add_eV": {"r²SCAN+rVV10": -0.03}}, {"quantity": "reaction energy", "definition": "The energy of the path's end less that of the surface before the step. It's negative where the step releases energy. The product is the minimum in which this path ends, and may not be the lowest.", "eV": {"r²SCAN+rVV10": 0.6, "HSE06-D3(BJ)": 0.64, "rev-vdW-DF2": 0.57, "RPBE": 0.52, "ωB97M-V": 0.54}, "agreement": "The slab's 4 methods with dispersion agree on the sign, and span 0.10 eV, or 17% of r²SCAN+rVV10's value. RPBE, without dispersion, has the same sign as r²SCAN+rVV10.", "zero_point_term_to_add_eV": {"r²SCAN+rVV10": -0.01}}], "rate_constants": {"about": "log₁₀ of rates in s⁻¹ over one saddle at one site, by harmonic transition-state theory. Each takes its method's energies, and r²SCAN+rVV10's quantum vibrations of the atoms that the zero-point terms cover, with those under 50 cm⁻¹ raised to that. The spread is that of the methods with dispersion. It isn't the whole error, since tunnelling, other paths, anharmonic motion and the other atoms' entropy are left out. None is given where a barrier is too low for the theory, or from a molecule that the method binds by under 3kT. They haven't been checked against measurements, and aren't rates of growth or etching.", "tables": [{"of": "From the surface before the step over saddle 2.", "rates": [{"celsius": 1100, "log10_per_second": {"r²SCAN+rVV10": 7.4, "HSE06-D3(BJ)": 6.9, "rev-vdW-DF2": 7.3, "RPBE": 7.7, "ωB97M-V": 6.7}, "spread_in_decades": 0.7}, {"celsius": 1350, "log10_per_second": {"r²SCAN+rVV10": 8.3, "HSE06-D3(BJ)": 7.8, "rev-vdW-DF2": 8.2, "RPBE": 8.5, "ωB97M-V": 7.7}, "spread_in_decades": 0.6}, {"celsius": 1600, "log10_per_second": {"r²SCAN+rVV10": 8.9, "HSE06-D3(BJ)": 8.5, "rev-vdW-DF2": 8.8, "RPBE": 9.1, "ωB97M-V": 8.4}, "spread_in_decades": 0.5}]}, {"of": "Backwards from the path's end over saddle 2.", "rates": [{"celsius": 1100, "log10_per_second": {"r²SCAN+rVV10": 9.4, "HSE06-D3(BJ)": 9.1, "rev-vdW-DF2": 9.2, "RPBE": 9.4, "ωB97M-V": 8.5}, "spread_in_decades": 0.9}, {"celsius": 1350, "log10_per_second": {"r²SCAN+rVV10": 10.0, "HSE06-D3(BJ)": 9.6, "rev-vdW-DF2": 9.7, "RPBE": 9.9, "ωB97M-V": 9.1}, "spread_in_decades": 0.9}, {"celsius": 1600, "log10_per_second": {"r²SCAN+rVV10": 10.3, "HSE06-D3(BJ)": 10.1, "rev-vdW-DF2": 10.1, "RPBE": 10.3, "ωB97M-V": 9.6}, "spread_in_decades": 0.7}]}]}, "states": {"about": "All of these are r²SCAN+rVV10's, unless a key names another method. An atom's number is its place in the cell, and a bonded neighbour is any atom within about 1.3 times the sum of the covalent radii, which at a saddle can be a mere contact. Energies count from the surface before the step, with any arriving gas far away. An imaginary wavenumber is from DFT's curvature along a direction that the optimiser's model gave, so its size is a lower limit. Atoms' moments are Hirshfeld's. A slab's gap and edges are those of the whole thin slab at its k-points, surface states and underside included, so they aren't the material's own. Those points omit Γ, so they can overstate even the slab's gap, and serve only to compare states. The dipole is the whole cell's, and is positive where its positive end is on top.", "in_order": [{"state": "the surface before the step", "is": "a minimum", "energy_eV": 0.0, "bonded_neighbours_Å": {"Al14": "N16 1.82, N11 1.83, N28 1.95, Mg97 2.82", "Mg97": "N12 2.09, Al14 2.82, Al10 3.14, Al30 3.19"}, "bader_charges_e": {"Al14": 1.88, "Mg97": 0.73}, "gap_eV": {"r²SCAN+rVV10": 1.78, "HSE06-D3(BJ)": 2.23}, "band_edges_from_the_vacuum_eV": {"r²SCAN+rVV10": {"highest_filled": -4.32, "lowest_empty": -2.54}, "HSE06-D3(BJ)": {"highest_filled": -4.5, "lowest_empty": -2.27}}, "dipole_e_Å": 0.79}, {"state": "the path's start", "is": "a minimum", "energy_eV": 0.0}, {"state": "saddle 1", "is": "a saddle", "energy_eV": 0.23, "imaginary_wavenumber_per_cm": 107, "bonded_neighbours_Å": {"Al14": "N16 1.80, N11 1.82, N28 1.93, Mg97 2.80", "Mg97": "N12 2.33, N8 2.66, Al14 2.80"}, "bader_charges_e": {"Al14": 1.91, "Mg97": 1.05}, "moments_muB": {"cell": 0.0, "Al14": -0.27, "Al10": 0.23}, "gap_eV": {"r²SCAN+rVV10": 1.55, "HSE06-D3(BJ)": 1.81}, "dipole_e_Å": 0.82, "other_bonds_since_the_reactants": "N8–Mg97 formed"}, {"state": "intermediate 1", "is": "a minimum", "energy_eV": -0.02, "other_bonds_since_the_reactants": "N8–Mg97 formed, and N12–Mg97 and Al30–Mg97 parted"}, {"state": "saddle 2", "is": "a saddle", "energy_eV": 1.54, "imaginary_wavenumber_per_cm": 112, "bonded_neighbours_Å": {"Al14": "N11 1.82, N16 1.92", "Mg97": "N28 2.08, N12 2.21, N16 2.49"}, "bader_charges_e": {"Al14": 1.06, "Mg97": 1.59}, "moments_muB": {"cell": 0.0, "Mg97": 0.22, "Al14": -0.13}, "gap_eV": {"r²SCAN+rVV10": 1.4, "HSE06-D3(BJ)": 1.78}, "dipole_e_Å": 0.67, "other_bonds_since_the_reactants": "N16–Mg97 and N28–Mg97 formed, and Al14–N28 parted"}, {"state": "the path's end", "is": "a minimum", "energy_eV": 0.6, "bonded_neighbours_Å": {"Al14": "N11 1.80, Al13 2.78, Al29 2.99, Al9 3.03", "Mg97": "N16 1.96, N28 2.02, N11 2.11"}, "bader_charges_e": {"Al14": 0.83, "Mg97": 1.7}, "gap_eV": {"r²SCAN+rVV10": 2.25, "HSE06-D3(BJ)": 3.01}, "dipole_e_Å": 1.01, "other_bonds_since_the_reactants": "N11–Mg97, Al13–Al14, N16–Mg97 and N28–Mg97 formed, and Al10–Mg97, N12–Mg97, Al14–N16, Al14–N28 and Al14–Mg97 parted"}]}, "structures": {"about": "Positions in Å of the reacting groups and the atoms that hold them, with the vacuum along +z. The slab is periodic in its plane, so two bonded atoms may be printed a cell apart. The minima and saddles are r²SCAN+rVV10's.", "the path's start": "N8 9.86 4.34 13.47; Al9 11.48 5.09 13.33; Al10 6.10 5.03 13.30; N11 11.64 6.86 13.50; N12 6.28 6.83 13.55; Al13 4.61 7.56 13.32; Al14 9.94 7.55 13.53; N16 9.88 9.36 13.46; N28 8.97 6.88 11.99; Al29 12.53 7.47 12.01; Al30 7.20 7.46 11.98; Mg97 7.64 7.09 15.12", "saddle 1": "N8 9.80 4.40 13.52; Al9 11.47 5.11 13.33; Al10 6.11 4.96 13.40; N11 11.66 6.86 13.49; N12 6.34 6.79 13.53; Al13 4.68 7.53 13.33; Al14 10.00 7.59 13.47; N16 9.87 9.38 13.48; N28 8.98 6.88 11.99; Al29 12.56 7.47 12.01; Al30 7.20 7.46 11.99; Mg97 8.12 6.01 14.81", "saddle 2": "N8 9.82 4.45 13.47; Al9 11.48 5.16 13.35; Al10 6.15 5.07 13.28; N11 11.90 6.86 13.66; N12 6.42 6.86 13.49; Al13 4.70 7.56 13.33; Al14 10.87 7.95 14.68; N16 9.94 9.22 13.59; N28 8.85 6.85 11.88; Al29 12.57 7.49 12.06; Al30 7.14 7.47 11.80; Mg97 8.57 7.17 13.92", "the path's end": "N8 9.83 4.37 13.48; Al9 11.49 4.97 13.29; Al10 6.11 5.08 13.32; N11 11.83 6.74 13.66; N12 6.30 6.85 13.50; Al13 4.66 7.58 13.40; Al14 13.14 6.95 14.88; N16 9.85 9.46 13.57; N28 8.95 6.85 11.92; Al29 12.56 7.47 11.99; Al30 7.20 7.46 11.99; Mg97 9.85 7.49 13.61"}, "run_times": ["relaxations with the learned potential PET-MAD and D3(BJ), 5 runs (97 atoms): 54 to 71 s each on 8 vCPUs (AMD EPYC, Intel Xeon).", "r²SCAN+rVV10 relaxation in our DFT code, with the learned potential PET-MAD choosing the steps, 7 runs (97 atoms): 31 to 93 s each on 16 vCPUs (AMD EPYC, Intel Xeon).", "r²SCAN+rVV10 single point in our DFT code, with a search for lower electronic states, 15 runs (97 atoms): 73 to 562 s each on 16 vCPUs (AMD EPYC, Intel Xeon).", "search for the step's paths with the learned potential PET-MAD and D3(BJ) (97 atoms): 2,850 s on 16 vCPUs (AMD EPYC).", "r²SCAN+rVV10 search for saddles and their ends in our DFT code, with the learned potential PET-MAD choosing the steps, 2 runs (97 atoms): 941 to 3,517 s each on 16 vCPUs (AMD EPYC, Intel Xeon 6975P-C).", "rev-vdW-DF2 single point in our DFT code, with a search for lower electronic states (97 atoms): 185 s on 16 vCPUs (Intel Xeon).", "RPBE single point in our DFT code, with a search for lower electronic states (97 atoms): 49 s on 16 vCPUs (AMD EPYC).", "HSE06-D3(BJ) single point in our DFT code, with a search for lower electronic states (97 atoms): 409 s on 16 vCPUs (AMD EPYC).", "ωB97M-V single point in our DFT code, with a search for lower electronic states (97 atoms): 930 s on 16 vCPUs (AMD EPYC).", "rev-vdW-DF2 single points on 3 structures in our DFT code, with a search for lower electronic states (97 atoms): 260 s on 16 vCPUs (Intel Xeon).", "RPBE single points on 3 structures in our DFT code, with a search for lower electronic states (97 atoms): 218 s on 16 vCPUs (AMD EPYC).", "HSE06-D3(BJ) single points on 3 structures in our DFT code, with a search for lower electronic states (97 atoms): 804 s on 16 vCPUs (AMD EPYC).", "ωB97M-V single points on 3 structures in our DFT code, with a search for lower electronic states (97 atoms): 5,637 s on 16 vCPUs (Intel Xeon).", "r²SCAN+rVV10 force constants by finite differences in our DFT code, 4 runs (97 atoms): 363 to 1,053 s each on 16 vCPUs (AMD EPYC, AMD EPYC 9755, Intel Xeon)."]}